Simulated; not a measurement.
{"material": "amorphous As₁₄Te₇₄Se₁₂", "nominal_atomic_percent": {"As": 14.0, "Se": 12.0, "Te": 74.0}, "how_its_cells_were_made": "A learned potential (a NEP) cooled 6 melts of about 100 atoms (starting temperature 1200 K) at 0.7 K/ps, under 0.3 GPa, and another, PET-MAD, annealed them. VASP, in r²SCAN+rVV10 without spin, then relaxed each glass's atoms and volume at 0 K. The melts were cooled under a load, which was chosen to bring six trial glasses near their measured densities. So fast a quench leaves more disorder than a real glass has, and the composition may really crystallise or unmix.", "cell": "Number 4 of 6. One cell's values scatter about the glass's.", "atoms_in_the_cell": {"As": 14, "Se": 12, "Te": 74}, "structure": {"method": "A learned potential's quench, last relaxed in r²SCAN+rVV10 by our DFT code.", "cubic_cell_side_angstrom": 15.177, "positions_angstrom": {"As": [[7.41, 11.86, 9.33], [10.53, 13.22, 11.26], [7.03, 9.16, 4.37], [3.09, 5.27, 7.28], [9.0, 7.15, 14.72], [1.5, 9.39, 12.84], [0.2, 6.54, 15.11], [5.61, 3.06, 2.28], [2.06, 4.07, 4.08], [15.07, 14.96, 12.97], [9.81, 13.06, 3.76], [7.56, 0.52, 0.33], [5.9, 2.82, 11.61], [9.03, 10.73, 1.07]], "Se": [[7.87, 11.9, 2.85], [3.9, 3.72, 5.58], [6.15, 2.43, 15.15], [7.41, 10.85, 6.1], [0.6, 4.18, 0.26], [6.09, 12.09, 11.31], [5.17, 5.51, 8.55], [10.56, 6.27, 1.13], [8.93, 7.54, 4.85], [11.59, 12.64, 13.4], [10.69, 13.35, 1.5], [11.2, 11.33, 4.68]], "Te": [[6.38, 0.13, 6.23], [9.24, 0.76, 6.57], [9.09, 1.02, 13.34], [12.52, 13.88, 9.73], [5.63, 2.63, 8.99], [8.19, 12.33, 14.24], [9.16, 2.2, 3.17], [0.07, 8.49, 5.01], [0.08, 4.57, 5.78], [9.73, 10.95, 10.1], [8.0, 6.77, 10.59], [5.09, 7.68, 5.31], [13.45, 1.94, 9.83], [2.22, 3.48, 9.15], [3.1, 11.72, 0.75], [4.17, 5.14, 1.29], [2.08, 7.69, 1.5], [3.48, 13.73, 8.54], [3.25, 1.01, 14.8], [8.08, 3.58, 6.73], [13.05, 10.17, 8.16], [14.25, 10.52, 3.48], [1.92, 10.72, 6.56], [8.17, 4.35, 11.93], [12.65, 0.3, 4.1], [13.13, 1.51, 12.65], [13.77, 14.06, 6.21], [3.52, 0.43, 2.57], [2.38, 12.45, 13.34], [2.69, 1.5, 11.88], [2.24, 0.07, 6.45], [13.2, 13.56, 1.94], [0.62, 0.2, 0.26], [12.82, 8.87, 14.66], [2.96, 10.06, 10.72], [7.34, 8.68, 0.94], [14.44, 7.94, 9.56], [6.65, 10.1, 12.85], [11.19, 6.11, 7.82], [10.27, 9.23, 13.63], [13.85, 6.17, 3.98], [12.26, 1.67, 0.63], [14.85, 4.37, 9.93], [1.27, 1.56, 3.66], [11.91, 8.28, 2.05], [5.85, 13.86, 14.7], [5.36, 6.06, 14.17], [10.53, 4.4, 5.47], [7.71, 4.56, 2.74], [0.12, 11.82, 8.35], [7.17, 6.35, 6.94], [11.85, 5.34, 11.88], [0.82, 10.14, 1.07], [5.06, 12.29, 5.27], [4.11, 4.7, 12.1], [12.0, 2.27, 6.48], [13.66, 3.83, 1.68], [5.49, 8.2, 10.99], [10.6, 3.33, 10.44], [10.95, 8.44, 6.29], [14.39, 10.11, 11.68], [2.22, 13.03, 4.71], [10.22, 3.16, 14.58], [6.31, 15.04, 9.36], [7.06, 0.39, 3.43], [2.13, 8.27, 8.75], [11.51, 12.66, 7.14], [1.18, 6.7, 12.67], [1.75, 14.35, 10.62], [14.16, 12.44, 13.59], [9.14, 0.16, 9.32], [4.04, 10.08, 3.83], [6.5, 9.58, 8.38], [11.54, 7.66, 10.37]]}}, "density": {"method": "The volume that VASP's r²SCAN+rVV10 gave after the learned potential's quench.", "known_error": "It was about 4% under the measured density in 32 chalcogenide glasses and films.", "g_per_cm3": 5.43}, "thermal_conductivity": {"method": "Calculated by the harmonic theory of Allen and Feldman, in r²SCAN+rVV10 without spin, by our plane-wave PAW DFT code. That relaxed the cell's atoms again at its volume, to 0.003 eV/Å, and found its force constants by perturbation theory, at 300 eV and Γ. They were interpolated to 4×4×4 wavevectors, with the long-ranged forces of the Born charges. A mode's diffusivity sums its couplings to the others by the heat flux, and we gave that sum's delta function a Gaussian's standard deviation of 0.27 meV, which is four spacings of the lower half of the modes. The modes have Bose–Einstein statistics, and the structure is frozen at every temperature. Anharmonicity, the long free paths of sound waves, any electrons' heat and a film's interfaces are left out.", "known_error": "It usually reads low, and it failed its check on changes. For about 35 chalcogenide glasses and films at room temperature, it gave a median of about 0.75 of the measured value, and 0.6 to 1.15 for eight in ten. Most bulk selenides read about 0.7, as did Ge₂Sb₂Te₅, the best-measured film, while one laboratory's films and two Te-rich glasses mostly read high. It followed the changes among bulk Ge–Ga–Se glasses, but among like tellurides it did worse than assuming none. Other temperatures are unchecked, and many such glasses soften or crystallise below 600 K.", "cautions": ["Some of these results are doubtful; see the notes after them."], "at_300_k_w_per_m_k": 0.144, "along_x_y_and_z_at_300_k_w_per_m_k": [0.144, 0.144, 0.144], "by_temperature_w_per_m_k": {"100 K": 0.136, "150 K": 0.141, "200 K": 0.143, "250 K": 0.143, "300 K": 0.144, "400 K": 0.144, "500 K": 0.145, "600 K": 0.145}, "notes_on_the_results": {"cautions": ["In this cell, some interpolated modes away from Γ are imaginary, and are left out."]}}, "dielectric_response": {"method": "Perturbation theory in r²SCAN+rVV10 by our DFT code, on one shifted k-point, with the ions' part from the harmonic modes at Γ. One soft mode can dominate that part in a cell.", "known_error": "These weren't checked against measurements, and defect levels in a quenched cell's gap can inflate them. In 99 chalcogenide cells the electronic constant was a median 6% above that of a method in VASP, and the static one 9%. In this cell, the program warned that the k-points may be too few for this response.", "electronic_dielectric_constant": 18.2, "static_dielectric_constant": 49.9, "mean_born_charges_e": {"As": 1.85, "Se": -1.8, "Te": -0.06}}, "run_times": ["r²SCAN+rVV10 relaxation, perturbation theory with a field and Allen–Feldman sums in our DFT code (100 atoms): 3,445 s on 16 vCPUs (AMD EPYC)."]}